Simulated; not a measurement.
{"formula": "Cs2VCl4F2", "space_group": "C2/m", "property": "effective masses", "method": {"name": "r²SCAN+U+rVV10 without spin–orbit coupling or phonons, as the bare bands' conductivity masses, averaged over each edge's carriers at 300 K", "program": "The DFT code and BoltzTraP2 26.3.1"}, "notes": ["A carrier's mass is the harmonic mean over directions.", "The distance to the next band is the least at one k-point, among the states within 0.1 eV of the edge.", "The masses are averaged over magnetic domains.", "The moments are held in their order, which a real crystal may have lost at 300 K. Another order, even of nearly the same energy, can halve or double a heavy mass.", "Values are capped at 50 mₑ. A heavier mass is only rough, and the interpolation's noise can make it far too light.", "These masses can depend strongly on the U, and with the same U two codes differed by a quarter in one of our tests. Real carriers in such a crystal may hop as small polarons, which are left out.", "The remaining notes are on the crystal's structure and ground state.", "In our tests on five chlorides and bromides, the gap in r²SCAN with a U was up to 1.5 eV too narrow. We have tested no fluoride, whose gap may be several eV too narrow.", "r²SCAN+U+rVV10 can choose the wrong magnetic order, or give one to a crystal that really has none.", "A U can give moments to a compound with one d electron that really has none, as it does the metal SrVO₃, and VO₂, whose ions really pair."], "caution": "Some of these results are doubtful; see the notes after them.", "structure": {"cell": {"a": 11.602, "b": 7.106, "c": 5.697, "beta": 100.36}, "sites": [["Cs", "4i", 0.3332, 0, 0.669], ["V", "2a", 0, 0, 0], ["Cl", "8j", 0.0924, 0.2352, 0.8095], ["F", "4i", 0.1213, 0, 0.2413]], "relaxed_in": "r²SCAN+U+rVV10 (U = 1 eV on V)", "starting_structure": "a calculated one from the Alexandria database"}, "values": {"electron_mass_mₑ": 30, "electron_masses_by_direction_mₑ": {"at 9° from c": 16, "at 9° from the normal to the bc plane": 35, "along b": "over 50"}, "electron_density_of_states_mass_mₑ": 14, "effective_density_of_conduction_states_at_300_K_per_cm3": 1.3e+21, "distance_to_the_next_conduction_band_of_its_spin_eV": 0.01, "hole_mass_mₑ": 19, "hole_masses_by_direction_mₑ": {"along b": 11, "at 4° from a": 18, "at 4° from the normal to the ab plane": "over 50"}, "hole_density_of_states_mass_mₑ": 11, "effective_density_of_valence_states_at_300_K_per_cm3": 9.6e+20, "distance_to_the_next_valence_band_of_its_spin_eV": 0.2}, "ground_state": {"method": "r²SCAN+U+rVV10", "program": "dft", "energy_above_hull_meV_per_atom": 2, "magnetic_order": "antiferromagnetic", "kind_of_order_is_decided_in_this_method": false}, "notes_on_the_results": {"notes": ["Electrons: 16.5 mₑ at 9° from c, 34.8 at 9° from the normal to the bc plane and 87 along b, with a harmonic mean of 29.8. Their density-of-states mass, with all bands and valleys, is 14.0 mₑ. At the edge's own wavevector, the next band of its spin lies 0.10 eV higher. Among the states within 0.1 eV of the edge, that vertical distance falls to about 0.01 eV.", "Holes: 11.0 mₑ along b, 18.3 at 4° from a and 79 at 4° from the normal to the ab plane, with a harmonic mean of 18.9. Their density-of-states mass, with all bands and valleys, is 11.4 mₑ. At the edge's own wavevector, the next band of its spin lies 0.43 eV lower. Among the states within 0.1 eV of the edge, that vertical distance falls to about 0.20 eV.", "The gap of these bands, 1.66 eV, is well under HSE06's, 3.09, but HSE06 can overstate the gaps of such compounds, so either may be the nearer.", "The magnetic cell is twice as large as the crystal's primitive cell. That folds the bands, so the next band can be the same one, brought from another wavevector.", "The remaining notes are on the crystal's structure and ground state.", "The magnetic order is undecided, since the lowest states are too close to rank with confidence.", "The gap depends on the order: in r²SCAN+U+rVV10 and on the same k-points, another state, with a net moment of 1.0 μB per formula unit, has a gap that is 0.06 eV narrower."], "on_the_method": {"known_error": "We have no test on magnets or on bands as narrow as its electrons' and holes', whose masses depend strongly on the functional and the U, and whose real carriers often hop as small polarons."}}, "run_times": {"this_property": ["r²SCAN+U+rVV10 single point with band energies, 4 runs (18 atoms, 126 k-points, spin-polarised): from 57 s (bands at 61 k-points) to 2.1 min (bands at 320 k-points) on 16 vCPUs (Intel Xeon), summing to 6.6 min.", "BoltzTraP2, band interpolation and Boltzmann transport (18 atoms, 10 bands, 305 irreducible k-points): 5 s on 4 vCPUs (AMD EPYC).", "Together these used 1.8 vCPU-hours."]}}